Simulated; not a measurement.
{"formula": "CrRh8Pt2", "space_group": "C2/m", "property": "plasma frequency and Fermi velocity", "method": {"name": "r²SCAN", "program": "The DFT code and BoltzTraP2 26.3.1", "known_error": "In our tests on 28 metals, its plasma frequencies missed the measured ones by 13% in the median and were mostly too high, most of all in the magnets Fe and FeSn, at 1.7 and 2.6 times the measured."}, "notes": ["The sums over the Fermi surface are at 300 K, without spin–orbit coupling. The plasma frequency is Drude's, unscreened. All electrons are taken to have one mean free path λ, which isn't calculated. Correlations that make electrons heavier are left out.", "These are the figures of the magnetic order that is given, and can change much with that order.", "The remaining notes are on the crystal's structure and ground state.", "r²SCAN puts the magnetic metals Cr, Fe and Co too low in energy beside many of their compounds, so one that has been made can seem unstable, most of all where that element is among its competing phases.", "r²SCAN can give a metal moments that are too large, or that the real one lacks, and can choose the wrong order."], "caution": "Some of these results are doubtful; see the notes after them.", "values": {"plasma_frequency_eV": 5.54, "rms_fermi_velocity_1e5_m_per_s": 3.9, "resistivity_times_mean_free_path_1e-16_ohm_m2": 6.98, "lowest_plasma_frequency_eV": 5.3, "highest_plasma_frequency_eV": 5.72, "resistivity_times_mean_free_path_along_best_axis_1e-16_ohm_m2": 6.71, "resistivity_times_mean_free_path_along_worst_axis_1e-16_ohm_m2": 7.47, "spin_polarisation_of_current_percent": 41}, "structure": {"cell": {"a": 13.783, "b": 3.814, "c": 6.043, "beta": 105.2}, "sites": [["Cr", "2a", 0, 0, 0], ["Rh", "4i", 0.088, 0, 0.4475], ["Rh", "4i", 0.1792, 0, 0.9108], ["Rh", "4i", 0.3679, 0, 0.8255], ["Rh", "4i", 0.4569, 0, 0.2683], ["Pt", "4i", 0.275, 0, 0.3626]], "relaxed_in": "r²SCAN", "starting_structure": "a calculated one from the Alexandria database"}, "ground_state": {"method": "r²SCAN", "program": "dft", "energy_above_hull_meV_per_atom": 33, "magnetic_order": "ferrimagnetic"}, "notes_on_the_results": {"notes": ["The plasma frequency is 5.72 eV at 11° from the normal to the bc plane, 5.59 along b and 5.30 at 11° from c, with a root mean square of 5.54.", "The resistivity times λ is 6.71 × 10⁻¹⁶ Ω m² at 17° from the normal to the bc plane, 6.80 along b and 7.47 at 17° from c, with a harmonic mean of 6.98.", "The mean plasma frequency is 4.65 eV for the majority spin and 3.01 eV for the minority spin, which add in squares. In these sums the two spins have 0.57 and 0.51 states per eV and atom, with root-mean-square velocities of 4.50 and 3.09 × 10⁵ m/s. With one relaxation time, the current's spin polarisation is 41%, in favour of the majority spin.", "These figures aren't quite converged: between the two densest k-meshes that were used, the lowest, the middle and the highest plasma frequency differ by 0.30, 0.24 and 0.26 eV, and their root mean square by 5%.", "A check of the slopes at some points suggests that the interpolation makes the plasma frequency about 4% too low."]}, "run_times": {"this_property": ["r²SCAN single point with band energies, 38 runs (11 atoms, 640 k-points, spin-polarised): from 27 s to 74 s (both of those: bands at 417 k-points) on 16 vCPUs, summing to 32 min.", "BoltzTraP2, band interpolation and Boltzmann transport, 4 runs (11 atoms): from 5 s (23 bands, 152 irreducible k-points) to 48 s (24 bands, 2,974 irreducible k-points) on 4 vCPUs (AMD EPYC), summing to 69 s.", "BoltzTraP2, band interpolation and Boltzmann transport (11 atoms, 25 bands, 9,166 irreducible k-points): 3.9 min on 32 vCPUs (Intel Xeon).", "Together these used 11 vCPU-hours."]}}